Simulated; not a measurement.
{"formula": "Ag8BiTe6", "space_group": "R-3", "property": "orbital make-up of the electronic states", "method": {"name": "r²SCAN+rVV10, with Löwdin's projections of the states", "program": "our DFT code", "known_error": "In our tests on 61 crystals, our DFT code and VASP agreed within 0.05 eV on a centre and 1 point on a share nine times in ten, but another choice of orbitals often changes a share by 10 to 60% of itself, and typically moves a centre by 0.1 eV, or by 0.3 for an early metal's d and 0.7 for a metal's p."}, "notes": ["Our DFT code projects the states on free atoms' orbitals, made orthogonal by Löwdin's method, and our own script averages over energy, so counts and shares are approximate.", "A shell's centre is the mean energy of the middle 80% of its filled states, over all its element's atoms, and its marks are the means around their 10% and 90% points. Its count includes its share of the bonds, so a formally empty shell has one too.", "Energies are from the Fermi level, and states are counted down to −12 eV, or −17 for Bi 6s, Bi 6p, Te 5s and Te 5p. A shell may have gaps between its marks, so its centre is a mean and needn't be a level. Weight in a distant band can pull a mark far out, and the centre too.", "Densities of states are of both spins, and are converged to about 5%, except beside narrow peaks and in dips. Those at the Fermi level are averaged over about 0.1 eV, so beside a steep edge they take in its tail.", "The rest of the states lies in shells that aren't named, such as most elements' outer s, or in no orbital, as between the atoms. Most metals' empty p shells aren't projected on, so their neighbours' counts and shares take in part of that weight.", "These states are calculated without spin–orbit coupling, which would split Bi 6p and Te 5p."], "values": {"filled_shells": {"Ag 4d": {"electrons_per_atom": 9.9, "centre_eV": -4.26, "lower_mark_eV": -5.3, "upper_mark_eV": -3.0}, "Bi 6s": {"electrons_per_atom": 2.0, "centre_eV": -10.72, "lower_mark_eV": -12.6, "upper_mark_eV": -4.6}, "Bi 6p": {"electrons_per_atom": 2.6, "centre_eV": null, "lower_mark_eV": null, "upper_mark_eV": -1.2}, "Te 5s": {"electrons_per_atom": 1.9, "centre_eV": -10.92, "lower_mark_eV": -11.9, "upper_mark_eV": -6.1}, "Te 5p": {"electrons_per_atom": 4.5, "centre_eV": -2.39, "lower_mark_eV": -5.3, "upper_mark_eV": -0.3}}, "states_at_the_fermi_level_per_eV_per_atom": 0.47, "mean_states_per_eV_per_atom_in_ranges_from_the_fermi_level": {"−1.5 to 0 eV": 0.69, "−0.3 to 0 eV": 0.75, "0 to 0.3 eV": 0.23, "0 to 1.5 eV": 0.082}, "shares_at_the_fermi_level_percent": {"Te 5p": 76, "Ag 4d": 14, "Bi 6p": 2, "Bi 6s": 1, "Te 5s": 1, "the rest": 6}, "states_at_the_fermi_level_per_eV_per_atom_of_its_element": {"Ag 4d": 0.12, "Bi 6s": 0.074, "Bi 6p": 0.12, "Te 5s": 0.009, "Te 5p": 0.89}}, "structure": {"cell": {"a": 7.585, "c": 23.131}, "sites": [["Ag", "6c", 0, 0, 0.4325], ["Ag", "18f", 0.0318, 0.259, 0.1405], ["Bi", "3a", 0, 0, 0], ["Te", "18f", 0.0012, 0.7054, 0.7378]], "relaxed_in": "r²SCAN+rVV10", "starting_structure": "a calculated one from the Alexandria database"}, "ground_state": {"method": "r²SCAN+rVV10", "program": "our DFT code", "energy_above_hull_meV_per_atom": 39, "magnetic_order": "none"}, "notes_on_the_results": {"notes": ["Part of Bi 6p lies far down, among the s bands, which pull its lower mark down to −9.1 eV, and can pull its centre too, which comes out at −3.65 eV, so neither is given as a value.", "Within 1.5 eV of the Fermi level the density of states, per eV and atom and averaged over about 0.1 eV, is highest (0.77) at −1.05 eV. Unaveraged, it is under 0.002, as in a gap or a very light band, from about +0.23 to +1.13 eV.", "The remaining notes are on the crystal's structure and ground state.", "The ground state's Fermi level lies about 0.2 eV below a gap of about 0.9 eV, with 1 hole between them for every 15 atoms."]}, "run_times": {"this_property": ["Our DFT code, r²SCAN+rVV10 single point with density of states (15 atoms, 6×6×6 k-mesh, 11×11×11 k-mesh for the density of states): 75 s on 16 vCPUs (AMD EPYC)."]}}